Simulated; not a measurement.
{"formula": "Rb2PtAs2", "space_group": "Cmcm", "property": "surface energy and band edges", "of": {"face": "(1 0 0)", "termination": "As, with Rb2Pt at 1.21 Å beneath it as cut"}, "method": {"name": "r²SCAN+rVV10 on a slab", "program": "dft"}, "notes": ["The slab is bare and stoichiometric. A learned potential (PET-OMat) chose its cut and starting positions, from which r²SCAN+rVV10 relaxed it.", "The values leave out spin–orbit coupling."], "caution": "Some of these results are doubtful; see the notes after them.", "structure": {"cell": {"a": 6.592, "b": 14.595, "c": 6.214}, "sites": [["Rb", "4c", 0, 0.2048, 0.25], ["Rb", "4c", 0, 0.5848, 0.25], ["Pt", "4a", 0, 0, 0], ["As", "8g", 0.1837, 0.8937, 0.25]], "relaxed_in": "r²SCAN+rVV10", "starting_structure": "a calculated one from the Materials Project", "slab": {"atoms": 40, "thickness_A": 13.2, "surface_cell": {"a": 6.21, "b": 14.6, "gamma": 90.0}}}, "values": {"surface_energy_J_per_m2": null, "ionisation_energy_eV": null, "electron_affinity_eV": null}, "ground_state": {"method": "r²SCAN+rVV10", "program": "dft", "energy_above_hull_meV_per_atom": 0, "magnetic_order": "none"}, "notes_on_the_results": {"notes": ["More than 3.5 Å below the face, neighbouring atoms move 0.6 Å against each other as the slab relaxes, so it may no longer be a piece of this crystal. So its figures are unreliable, and none is given as a value.", "The cut breaks 17.6 Rb–As (3.46 to 3.75 Å) bonds per nm², besides 4.4 Rb–Rb (3.73 Å) contacts, for the two new faces together.", "The remaining notes are on the crystal's structure and ground state.", "An estimate puts this formula's other structure higher. It rests on a stored DFT result in the DFT code's r²SCAN, shifted by a fit to the scale of the DFT code's r²SCAN+rVV10. Only the shift depends on a structure that a learned potential relaxed.", "At its size, the gap in r²SCAN+rVV10 is typically 20 to 40% too narrow, by our tests, and can be under half the real one."], "on_the_method": {"known_error": "None applies, since it gives no value."}}, "run_times": {"this_property": ["The learned potential PET-OMat, first guess at the structure, which DFT may not use (10 atoms): 12 s on 4 vCPUs (AMD EPYC).", "The learned potential PET-OMat, screening and relaxations of candidate slabs, 4 runs (at most 128 atoms): from 53 s (1 face) to 6.8 min (13 faces) on 16 vCPUs, summing to 11 min.", "r²SCAN+rVV10 relaxation in a fixed cell, 2 runs (cell with vacuum): 42 s (20 atoms, 16 k-points, 5 steps) and 3.1 min (40 atoms, 8 k-points, 7 steps) on 4 vCPUs.", "r²SCAN+rVV10 relaxation in a fixed cell (40 atoms, 18 k-points, cell with vacuum, 2 steps): 32 s on 16 vCPUs (AMD EPYC).", "r²SCAN+rVV10 single point, 5 runs: from 13 s (10 atoms, 5×5×5 k-mesh) to 4.8 min (40 atoms, 36 k-points, cell with vacuum) on 4 vCPUs (Intel Xeon), summing to 6.8 min.", "r²SCAN+rVV10 single point (10 atoms, 765 k-points): 27 s on 16 vCPUs (AMD EPYC).", "r²SCAN+rVV10 relaxation in a fixed cell, 3 runs (cell with vacuum): from 27 s (30 atoms, 12 k-points, 5 steps) to 75 s (40 atoms, 12 k-points, 4 steps) on 16 vCPUs (Intel Xeon), summing to 2.3 min.", "r²SCAN+rVV10 single point, 5 runs (cell with vacuum): from 18 s (30 atoms, 6 k-points) to 3.4 min (50 atoms, 45 k-points) on 16 vCPUs (Intel Xeon), summing to 6.3 min.", "r²SCAN+rVV10 single point, 3 runs: from 18 s (10 atoms, 135 k-points) to 65 s (30 atoms, 20 k-points, cell with vacuum) on 4 vCPUs (Intel Xeon), summing to 1.8 min.", "r²SCAN+rVV10 single point with band energies, 2 runs (bands at 16 k-points, cell with vacuum): 34 s (30 atoms, 25 k-points) and 73 s (40 atoms, 20 k-points) on 16 vCPUs (Intel Xeon).", "r²SCAN+rVV10 single point with band energies, 2 runs (10 atoms, bands at 1 k-point): 24 s (48 k-points) and 29 s (90 k-points) on 4 vCPUs (Intel Xeon).", "HSE06 single point with band energies (10 atoms, 48 k-points, bands at 1 k-point): 24 s on 16 vCPUs (Intel Xeon).", "HSE06 single point, 2 runs (cell with vacuum): 50 s (20 atoms, 9 k-points) and 73 s (30 atoms, 6 k-points) on 16 vCPUs (Intel Xeon).", "Together these used 7.4 vCPU-hours.", "These runs were for 4 cuts of its faces together."]}}